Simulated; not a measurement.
{"formula": "Zr0.5Hf0.5CuSi2", "space_group": "P4/nmm", "property": "random alloy", "of": {"alloy": "Zr1-xHfxCuSi2", "x": 0.5}, "method": {"name": "r²SCAN on a special quasirandom cell of 64 atoms, at 0 K and without the entropy of mixing", "program": "The DFT code, and icet 4.0 for the arrangement", "known_error": "We have no test on such alloys, and in our tests on eight alloys of two metals, the mixing energy missed the measured or fitted one by 17 meV per atom on average, and by 48 in Cu–Au."}, "notes": ["Neither end member was found to have moments, and the cell was calculated without spin.", "The distances are means over each shared site's 12 nearest atoms.", "The formation energy is relative to hcp Hf, ω-Zr (lower in r²SCAN than its usual form), fcc Cu and diamond Si."], "values": {"mixing_energy_meV_per_atom": 0.3, "interaction_parameter_eV_per_shared_site": 0.006, "formation_energy_eV_per_atom": -0.506, "density_g_per_cm3": 6.93, "volume_Å3_per_atom": 15.25, "volume_above_vegards_law_percent": -0.1, "mean_nearest_neighbour_distances_Å": {"Zr–Cu": 3.02, "Zr–Si": 2.78, "Hf–Cu": 3.01, "Hf–Si": 2.77}}, "structure": {"origin_choice": 2, "cell": {"a": 3.678, "c": 9.019}, "sites": [[{"Zr": 0.5, "Hf": 0.5}, "2c", 0.25, 0.25, 0.2651], ["Cu", "2a", 0.75, 0.25, 0], ["Si", "2b", 0.75, 0.25, 0.5], ["Si", "2c", 0.25, 0.25, 0.8315]], "relaxed_in": "r²SCAN", "starting_structure": "one between the relaxed ZrCuSi2 and HfCuSi2, both begun in the structure of ZrCuSi2, which is a calculated one from the Materials Project"}, "ground_state": {"method": "r²SCAN", "program": "dft", "energy_above_hull_meV_per_atom": 22}, "notes_on_the_results": {"notes": ["Among measured and predicted phases the hull is of ZrCu2Si2 (I4/mmm), Hf4CuSi4 (C2/m), Zr3Cu4Si6 (I4/mmm) and Si, and lies 22 meV per atom below the end members in this structure, from which the mixing energy is taken.", "The mixing energy takes the end members on the cell's own k-points, and would be 0.0 meV per atom with them on their usual meshes. In our tests on small cells of metals, the k-points left errors of up to 4 meV per atom in the mixing energy.", "The structure is the supercell's average, in ZrCuSi2's symmetry, and the atoms lie up to 0.02 Å from its sites. A learned potential took the relaxation's first steps, and DFT finished it."]}, "run_times": {"this_property": ["r²SCAN single point, 5 runs (8 atoms): from 6 s (256 k-points, light settings) to 12 s (726 k-points) on 4 vCPUs (AMD EPYC), summing to 44 s.", "r²SCAN relaxation (8 atoms, 294 k-points, 4 steps): 9 s on 4 vCPUs (AMD EPYC).", "r²SCAN single point with band energies (8 atoms, 384 k-points, bands at 178 k-points): 11 s on 4 vCPUs (AMD EPYC).", "The learned potential PET-MAD, first guess at the structure, which DFT may not use (8 atoms): 14 s on 4 vCPUs (AMD EPYC).", "r²SCAN single point, 7 runs (8 atoms): from 8 s (256 k-points, light settings) to 40 s (960 k-points) on 4 vCPUs (AMD EPYC), summing to 2.2 min.", "r²SCAN single point (64 atoms, 120 k-points): 4.7 min on 16 vCPUs (AMD EPYC).", "r²SCAN relaxation (8 atoms, 294 k-points, 5 steps): 13 s on 4 vCPUs (AMD EPYC).", "r²SCAN relaxation (64 atoms, 48 k-points, 4 steps): 2.5 min on 16 vCPUs (AMD EPYC).", "r²SCAN single point with band energies (8 atoms, 384 k-points, bands at 178 k-points): 17 s on 4 vCPUs (AMD EPYC).", "The learned potential PET-MAD, relaxations of the shaken end members, with the choice of their supercell (64 atoms): 28 s on 4 vCPUs (AMD EPYC).", "icet and the learned potential PET-MAD, search for a special quasirandom structure, and its relaxation to start DFT from (64 atoms): 25 s on 4 vCPUs (AMD EPYC).", "Together these used 2.2 vCPU-hours.", "Its runs, timed or not, include those on its pure end members."]}}